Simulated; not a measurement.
{"formula": "InNb3O9", "space_group": "P2_1", "property": "Seebeck coefficient against doping and temperature", "of": {"carriers": "electrons"}, "method": {"name": "Boltzmann equation at a constant relaxation time, on r²SCAN's bands with spin–orbit coupling", "program": "The DFT code and BoltzTraP2 26.3.1", "known_error": "In our only tests with gaps over 1 eV in r²SCAN, on three oxides and TiCoSb, whose gaps reach 2.2 eV, it fell short of all 14 measured coefficients, typically by a third. Our checks add no k-points between the lines that a note describes, so a value can occasionally be off by several times what they show, above all where many bands cross near an edge, as in a supercell."}, "notes": ["Each mass is that of one parabolic band with as many electrons and the same conductivity or Seebeck coefficient.", "The values without an axis are for grains of all orientations side by side. In so low a symmetry the axes are the conductivity's principal ones, which are found anew at each doping and temperature.", "While one sign of carrier conducts, the coefficient depends on how the relaxation time changes with energy, and not on its length. The second set of values has scattering in proportion to the density of states, which in doped crystals missed measurements by more, nearly always falling short, and sometimes had the wrong sign.", "The highest power factor is sought among the dopings of 10¹⁷ to 10²¹ per cm³ that give the coefficient the carriers' own sign, and leave the Fermi level within 0.5 eV of the gap.", "Doping only moves the Fermi level in the static crystal's bands, which is crude at 10²¹ per cm³. Phonon drag and polarons are left out, and whether the crystal can be so doped or so heated isn't calculated.", "The remaining notes are on the crystal's structure and ground state.", "In a wide-gap oxide of Ti, V, Nb, Ta, Mo or W, the gap in r²SCAN is typically 0 to 15% below the measured edge of absorption, by our tests."], "structure": {"cell": {"a": 5.095, "b": 7.496, "c": 8.265, "beta": 91.67}, "sites": [["In", "2a", 0.0255, 0, 0.4447], ["Nb", "2a", 0.0096, 0.1989, 0], ["Nb", "2a", 0.4703, 0.7595, 0.6941], ["Nb", "2a", 0.482, 0.243, 0.7011], ["O", "2a", 0.1183, 0.9743, 0.9759], ["O", "2a", 0.1535, 0.6569, 0.7815], ["O", "2a", 0.1513, 0.2956, 0.7919], ["O", "2a", 0.248, 0.2903, 0.4734], ["O", "2a", 0.2661, 0.6808, 0.4715], ["O", "2a", 0.3224, 0.2919, 0.1246], ["O", "2a", 0.3306, 0.6679, 0.1184], ["O", "2a", 0.3201, 0.988, 0.6512], ["O", "2a", 0.3877, 0.9856, 0.3156]], "relaxed_in": "r²SCAN", "starting_structure": "a calculated one from the Alexandria database"}, "values": {"net_doping_per_cm3": [1e+18, 1e+19, 1e+20, 1e+21], "seebeck_coefficient_microvolt_per_K": {"300 K": [-523, -327, -149, -45], "600 K": [-624, -426, -236, -90], "900 K": [-689, -491, -296, -128]}, "seebeck_coefficient_with_scattering_by_density_of_states_microvolt_per_K": {"300 K": [-468, -272, -100, 6], "600 K": [-557, -360, -170, -12], "900 K": [-616, -418, -223, -46]}, "seebeck_coefficient_by_axis_microvolt_per_K": {"best conducting": {"300 K": [-524, -328, -150, -45], "600 K": [-624, -426, -235, -85], "900 K": [-685, -487, -292, -120]}, "second": {"300 K": [-524, -328, -150, -51], "600 K": [-627, -430, -240, -95], "900 K": [-693, -495, -301, -131]}, "third": {"300 K": [-515, -319, -142, -29], "600 K": [-615, -418, -228, -94], "900 K": [-691, -493, -300, -145]}}, "conductivity_over_relaxation_time_1e18_per_ohm_m_s": {"300 K": [0.023, 0.23, 2.2, 15], "600 K": [0.019, 0.19, 1.8, 13], "900 K": [0.014, 0.14, 1.4, 10]}, "conductivity_over_relaxation_time_by_axis_1e18_per_ohm_m_s": {"best conducting": {"300 K": [0.036, 0.36, 3.5, 25], "600 K": [0.031, 0.31, 2.9, 20], "900 K": [0.023, 0.23, 2.2, 16]}, "second": {"300 K": [0.021, 0.21, 2.0, 15], "600 K": [0.018, 0.18, 1.7, 13], "900 K": [0.014, 0.14, 1.3, 10]}, "third": {"300 K": [0.011, 0.11, 1.0, 5.8], "600 K": [0.0089, 0.088, 0.83, 5.3], "900 K": [0.0065, 0.064, 0.62, 4.5]}}, "fermi_level_above_the_conduction_band_bottom_eV": {"300 K": [-0.09, -0.03, 0.05, 0.22], "600 K": [-0.25, -0.13, 0.0, 0.19], "900 K": [-0.44, -0.26, -0.07, 0.14]}, "conductivity_mass_in_electron_masses": {"300 K": [1.2, 1.2, 1.3, 1.8], "600 K": [1.5, 1.5, 1.5, 2.2], "900 K": [2.0, 2.0, 2.1, 2.8]}, "seebeck_mass_in_electron_masses": {"300 K": [1.3, 1.3, 1.3, 1.5], "600 K": [1.4, 1.4, 1.4, 1.6], "900 K": [1.5, 1.5, 1.5, 1.6]}, "highest_power_factor_over_relaxation_time_1e10_W_per_m_K2_s": {"300 K": 4.9, "600 K": 12, "900 K": 18}, "doping_at_that_power_factor_per_cm3": {"300 K": 1e+20, "600 K": 3e+20, "900 K": 5e+20}, "seebeck_coefficient_at_that_power_factor_microvolt_per_K": {"300 K": -134, "600 K": -150, "900 K": -168}, "gap_of_these_bands_eV": 3.28}, "ground_state": {"method": "r²SCAN", "program": "dft", "energy_above_hull_meV_per_atom": 58, "magnetic_order": "none"}, "notes_on_the_results": {"notes": ["The bands have a gap of 3.28 eV, against a gap of 3.28 eV without spin–orbit coupling.", "Within 0.3 eV of their bottom, the conduction bands have minima at the zone-boundary point k = (0.5, 0, −0.5) (one valley), at the zone-boundary point k = (0.5, 0.5, −0.5) (one valley, in one spin–orbit branch, 0.23 eV higher) and at the zone-boundary point k = (0, 0, 0.5) (one valley, 0.29 eV higher). Here k is in the reciprocal axes of the conventional cell. Valleys with a barrier of under 15 meV between them count as one. Where the coupling parts the spins, a valley that is named for a point may lie beside it. Where two bands cross, the interpolation can make the crossing look like a valley.", "The sums count the calculated bands' states within 1.2 eV of the band edges, with BoltzTraP2's limit on the Fermi function's argument (fd._FD_XMAX) set to 60. For the second set, our script finds the mean squared velocity at each energy in bins of 0.005 meV, on up to eight randomly shifted k-meshes.", "BoltzTraP2 interpolated the bands from 499 k-points that symmetry leaves distinct, and misses further points near the edges by about 4 meV. The crystal's lattice planes lie up to 8.3 Å apart, so each k-point near a band edge was put on a line of 16 across the zone, at right angles to those planes. As a check, the sums were repeated with lines of half as many, and with a Fourier series that is smoother from one line to the next, each time with other random shifts. That changes the given tables of Seebeck coefficients and conductivities by 3% or less, with a coefficient's size taken as at least 86 μV/K and at most 500."]}, "run_times": {"this_property": ["r²SCAN+SOC single point with band energies, 3 runs (26 atoms, 36 k-points): from 39 s (bands at 19 k-points) to 2.2 min (bands at 173 k-points) on 16 vCPUs (AMD EPYC), summing to 3.6 min.", "r²SCAN+SOC single point with band energies, 2 runs (26 atoms, 36 k-points): 3.0 min (bands at 153 k-points) and 3.2 min (bands at 154 k-points) on 16 vCPUs (Intel Xeon).", "BoltzTraP2, band interpolation and Boltzmann transport, 3 runs (26 atoms, 52 bands): from 45 s (271 irreducible k-points) to 77 s (499 irreducible k-points) on 4 vCPUs, summing to 2.9 min.", "BoltzTraP2, band interpolation and search for valleys (26 atoms, 52 bands, 198 irreducible k-points): 5 s on 4 vCPUs (Intel Xeon).", "Together these used 2.8 vCPU-hours."]}}